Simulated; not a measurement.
{"formula": "BaZn3(CO3)4", "space_group": "R32", "property": "spin–orbit splittings at the band edges", "method": {"name": "r²SCAN with spin–orbit coupling", "program": "dft", "known_error": "In our tests on 11 semiconductors with no atom heavier than tellurium, r²SCAN's split-off energies were typically 5% under the measured ones (in Carrier and Wei, arXiv:cond-mat/0403409), while its gaps are usually too narrow, and its spin splittings have had only one test against measurement (Sakano et al., arXiv:1205.3005)."}, "notes": ["The bands, and so the gap, were made self-consistent with spin–orbit coupling, with no atom moved.", "Coordinates of k are in the reciprocal axes of the conventional cell.", "The remaining notes are on the crystal's structure and ground state.", "The gap in r²SCAN is typically 20 to 30% too narrow, by our tests."], "structure": {"cell": {"a": 9.662, "c": 8.147}, "sites": [["Ba", "3a", 0, 0, 0], ["Zn", "9d", 0.5454, 0, 0], ["C", "3b", 0, 0, 0.5], ["C", "9e", 0.4519, 0, 0.5], ["O", "9e", 0.5874, 0, 0.5], ["O", "9e", 0.8661, 0, 0.5], ["O", "18f", 0.0093, 0.2131, 0.1995]], "relaxed_in": "r²SCAN", "starting_structure": "a calculated one from the Alexandria database"}, "values": {"r²SCAN_gap_without_the_coupling_eV": 4.52, "r²SCAN_gap_with_the_coupling_eV": 4.52, "valence_top_at": "zone-boundary point k = (0, 1, 0.5)", "conduction_bottom_at": "near k = (0, 0, 0.61)", "valence_spin_splitting_meV": 0, "valence_spin_splitting_coefficient_α_eV_Å": "under 0.05", "conduction_spin_splitting_meV": 1}, "ground_state": {"method": "r²SCAN", "program": "dft", "energy_above_hull_meV_per_atom": 55, "magnetic_order": "none"}, "notes_on_the_results": {"notes": ["Without the coupling, neither edge is a threefold level that lies clear of the other bands, so no split-off energy is given.", "Spins at the valence edge: the band's two branches lie within 1 meV of each other. Near the zone-boundary point k = (0, 1, 0.5) they have no splitting that is linear in k, or one with a coefficient under 0.05 eV Å. The fit gives about 0.005, which is too small to be resolved here.", "Spins at the conduction edge: the band's two branches lie within 1 meV of each other. The edge is a valley away from the k-points at which time reversal makes them meet, so it has no linear coefficient."]}, "run_times": {"this_property": ["r²SCAN+SOC single point with band energies (20 atoms, 54 k-points, with a search for the band edges over many further k-points): 36 s on 16 vCPUs (AMD EPYC)."]}}